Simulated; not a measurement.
{"material": "amorphous Ge₃₂Sb₅Te₆₃", "family": "selector and phase-change alloys", "design": {"base": "Te", "second": "Sb", "second_percent": 5, "third": "Ge", "third_percent": 32, "fourth": null, "fourth_percent": 0}, "nominal_atomic_percent": {"Ge": 32.0, "Sb": 5.0, "Te": 63.0}, "method": "One cell of this glass, which learned potentials quenched from the melt and DFT then relaxed. One cell's values scatter about the glass's. The melts were cooled under a load, which was chosen to bring six trial glasses near their measured densities. So fast a quench leaves more disorder than a real glass has, and the composition may really crystallise or unmix. VASP then calculated the cells in r²SCAN+rVV10 at one k-point, without spin. A cell counts as relaxed if no force is over 0.15 eV/Å. A learned potential proposes how the ions follow a strain or a field, and directions in which it slides are pinned. That can leave one cell's modulus a fifth too high. The moduli are Voigt's averages, an upper bound. Neighbours are counted within 0.4 Å of the sum of their covalent radii but not across four-membered rings, and their means are over the atoms. The mean bond length averages each kind of bond's median. The formation energy is from the elements' crystals and molecules, whose runs had their own cutoff and k-meshes, with no correction. The electrons' responses are plain r²SCAN's. The spectrum is of independent electrons on a finer mesh, with the empty bands raised by HSE06's shift. Tauc's line is fitted where α is 100,000 to 400,000 per cm. The index is at 1550 nm, from that spectrum alone. The index leaves out the defects' absorption, below the Tauc gap or under 0.25 eV in r²SCAN. A nearly gapless cell's index can be a fifth from the others'.", "check_against_measurements": {"summary": "Against measurements on chalcogenide films and glasses, this method's mean error, and its root-mean-square error in a change, were: density 3% low and 4% (32 cases, and 1 with no value); Young's modulus 14% low and 20% (32 cases); index 7% high and 11% (18 cases); dielectric constant κ 4% high and 24% (8 cases, and 2 with no value); Tauc gap 22% low and 29% (27 cases). Over amorphous materials of all sorts, they were 1% high and 2% for 50 bond lengths, and 1% high and 13% for 53 coordination numbers. Between like materials the Tauc gap did no better than predicting no change. There were too few cases to judge dielectric constant κ. No formation energy or thermal conductivity was compared.", "properties": {"density": {"bar": "met", "least_change_taken_as_resolved": "10%"}, "Young's modulus": {"bar": "missed, with an error in a change of 20%, against a bar of 13% and 44% for predicting no change", "least_change_taken_as_resolved": "22%"}, "refractive index": {"bar": "missed, with an error in a change of 11%, against a bar of 3.5% and 22% for predicting no change", "least_change_taken_as_resolved": "13%"}, "mean bond length": {"bar": "missed, with an error in a change of 2.7% among films, against a bar of 2% and 22% for predicting no change", "least_change_taken_as_resolved": "4%"}, "mean coordination number": {"bar": "missed, with an error in a change of 13% (15% among films), against a bar of 10% and 69% for predicting no change", "least_change_taken_as_resolved": "17%"}}, "failed": {"Tauc gap, between like materials": "an error in a change of 29%, against a bar of 9% and 24% for predicting no change"}}, "atoms_in_the_cell": {"Ge": 32, "Sb": 6, "Te": 64}, "density_g_per_cm3": 5.434, "youngs_modulus_gpa": 20.765, "mean_coordination": 2.843, "mean_bond_length_angstrom": 2.747, "formation_energy_ev_per_atom": 0.054, "static_dielectric_constant": 32.932, "refractive_index": 4.729, "tauc_gap_ev": 0.458, "bulk_modulus_gpa": 15.664, "shear_modulus_gpa": 8.117, "electronic_dielectric_constant": 17.481, "hse06_gap_between_levels_at_gamma_ev": 0.625, "failures": [], "structure_from_the_learned_potential": {"cubic_cell_side_angstrom": 14.898, "positions_angstrom": {"Ge": [[7.148, 12.216, 9.107], [10.492, 11.745, 10.192], [13.218, 13.753, 4.218], [4.563, 10.275, 7.532], [9.756, 2.635, 7.03], [2.818, 9.8, 0.645], [1.789, 0.839, 4.604], [0.015, 8.775, 3.184], [9.504, 14.801, 2.974], [6.483, 10.951, 3.136], [9.323, 5.07, 10.068], [1.306, 12.634, 12.761], [6.487, 1.464, 1.494], [12.183, 12.077, 13.865], [2.519, 6.096, 4.678], [3.606, 13.144, 0.713], [10.793, 11.047, 2.786], [1.151, 5.802, 11.138], [12.336, 6.654, 3.909], [4.925, 2.673, 13.667], [3.265, 10.347, 3.155], [8.802, 2.95, 4.59], [12.611, 5.128, 11.582], [5.898, 0.879, 8.67], [4.1, 8.13, 4.128], [2.656, 3.311, 8.083], [1.109, 3.53, 12.155], [10.752, 8.193, 14.13], [14.043, 11.98, 0.719], [4.938, 5.159, 1.511], [9.326, 6.059, 6.068], [2.449, 7.121, 8.333]], "Sb": [[3.345, 10.024, 11.577], [10.351, 12.439, 6.716], [12.71, 2.708, 4.076], [13.906, 5.862, 0.167], [14.116, 1.108, 7.445], [9.053, 0.727, 10.7]], "Te": [[11.125, 0.23, 5.376], [7.038, 0.988, 4.013], [1.763, 7.485, 1.646], [8.196, 0.057, 7.801], [3.952, 1.043, 0.952], [14.348, 10.103, 10.044], [12.756, 8.729, 1.805], [3.746, 5.021, 14.129], [11.352, 5.018, 13.995], [5.676, 7.629, 2.033], [10.309, 8.521, 5.552], [0.452, 12.692, 10.251], [9.637, 10.086, 8.411], [0.467, 13.822, 6.213], [3.466, 7.005, 10.77], [14.327, 7.723, 5.46], [9.941, 10.883, 14.761], [8.023, 14.84, 14.846], [4.377, 12.86, 6.983], [11.579, 4.715, 6.201], [11.816, 13.595, 8.928], [8.848, 8.664, 3.188], [8.377, 12.542, 11.501], [7.212, 3.923, 0.952], [10.39, 2.82, 2.429], [10.781, 2.934, 10.039], [7.875, 4.793, 7.911], [11.886, 13.452, 1.754], [6.038, 8.996, 5.803], [14.207, 4.835, 2.898], [3.257, 2.212, 11.614], [7.714, 5.588, 12.075], [11.241, 6.783, 9.973], [3.757, 4.005, 3.478], [11.944, 14.254, 12.378], [11.971, 1.636, 13.942], [0.83, 3.071, 6.007], [12.368, 11.095, 5.258], [1.188, 0.852, 9.446], [0.309, 3.345, 14.607], [0.401, 14.203, 14.599], [4.572, 8.661, 13.788], [7.025, 10.077, 14.003], [6.629, 2.27, 10.757], [4.773, 13.645, 9.735], [4.51, 1.828, 6.751], [9.641, 6.783, 1.282], [14.637, 0.864, 2.777], [14.149, 2.6, 10.62], [5.771, 9.802, 9.829], [6.264, 12.41, 0.8], [2.064, 9.536, 7.455], [4.419, 12.547, 3.94], [12.099, 10.273, 11.743], [14.262, 7.203, 12.359], [4.018, 5.624, 6.944], [8.604, 12.309, 4.076], [3.898, 12.799, 12.874], [8.659, 8.193, 12.261], [0.865, 11.189, 3.628], [7.633, 5.253, 4.265], [0.197, 5.874, 8.69], [9.255, 2.135, 13.483], [0.852, 10.187, 13.673]]}}, "structure_relaxed_by_dft": {"cubic_cell_side_angstrom": 15.08, "positions_angstrom": {"Ge": [[7.153, 12.506, 9.253], [10.462, 12.012, 10.26], [13.43, 13.941, 4.245], [4.589, 10.379, 7.678], [9.86, 2.772, 7.099], [2.896, 9.872, 0.737], [1.888, 0.872, 4.422], [0.042, 8.853, 3.226], [9.703, 15.019, 3.064], [6.637, 11.018, 3.239], [9.441, 5.188, 10.123], [1.301, 12.69, 13.085], [6.617, 1.392, 1.462], [12.195, 12.15, 14.107], [2.62, 6.219, 4.674], [3.712, 13.208, 0.661], [10.866, 11.146, 3.049], [1.279, 5.761, 11.294], [12.406, 6.84, 3.841], [4.98, 2.523, 13.781], [3.355, 10.404, 3.265], [8.918, 3.036, 4.627], [12.704, 5.222, 11.695], [5.991, 0.976, 8.718], [4.298, 8.188, 4.19], [2.86, 3.39, 8.014], [1.131, 3.526, 12.415], [10.919, 8.272, 14.345], [14.148, 12.0, 0.758], [5.035, 5.147, 1.444], [9.47, 6.112, 6.097], [2.474, 7.172, 8.402]], "Sb": [[3.373, 10.061, 11.719], [10.471, 12.661, 6.724], [12.877, 2.762, 4.131], [14.007, 5.931, 0.117], [14.431, 1.395, 7.221], [9.174, 0.786, 10.759]], "Te": [[11.294, 0.284, 5.394], [7.222, 1.048, 4.015], [1.804, 7.551, 1.653], [8.279, 0.012, 7.946], [4.05, 0.924, 0.984], [14.372, 10.377, 10.388], [12.918, 8.919, 1.918], [3.921, 4.979, 14.182], [11.434, 5.145, 14.145], [5.787, 7.635, 2.028], [10.4, 8.586, 5.615], [0.332, 12.884, 10.603], [9.461, 10.428, 8.48], [0.651, 14.202, 6.25], [3.548, 7.096, 10.819], [14.504, 7.754, 5.471], [9.985, 10.899, 0.013], [8.1, 14.996, 14.889], [4.372, 12.978, 7.125], [11.74, 4.753, 6.284], [11.864, 13.861, 9.033], [8.803, 8.677, 3.303], [8.412, 12.795, 11.67], [7.302, 3.846, 0.872], [10.547, 2.841, 2.487], [10.902, 3.03, 10.124], [7.971, 4.903, 7.961], [11.983, 13.449, 1.863], [6.153, 9.148, 5.946], [14.253, 4.936, 2.883], [2.983, 1.79, 12.054], [7.835, 5.715, 12.16], [11.375, 6.901, 10.063], [3.74, 4.077, 3.415], [12.075, 14.312, 12.564], [12.046, 1.503, 14.082], [1.161, 3.215, 5.83], [12.516, 11.222, 5.427], [1.044, 1.054, 9.411], [0.258, 3.457, 14.849], [0.444, 14.251, 14.957], [4.62, 8.805, 13.98], [7.165, 10.291, 14.3], [6.755, 2.378, 10.809], [4.736, 14.016, 9.821], [4.781, 1.951, 6.688], [9.85, 6.896, 1.362], [14.764, 0.937, 2.751], [14.294, 2.818, 10.774], [5.792, 9.994, 10.03], [6.413, 12.559, 0.93], [2.083, 9.595, 7.528], [4.539, 12.58, 4.076], [11.996, 10.459, 11.861], [14.505, 7.205, 12.423], [4.122, 5.738, 6.981], [8.649, 12.522, 4.211], [3.917, 12.838, 13.01], [8.776, 8.286, 12.527], [0.915, 11.272, 3.587], [7.74, 5.35, 4.264], [0.367, 5.674, 8.805], [9.356, 2.15, 13.625], [0.888, 10.208, 14.025]]}}, "run_times": ["melt and quench on a learned NEP in LAMMPS, and an anneal on PET-MAD-S 1.6, 6 runs (98 to 102 atoms): 784 to 1,367 s each on 4 vCPUs (AMD EPYC).", "r²SCAN+rVV10 relaxation in VASP, 6 runs (98 to 102 atoms): 560 to 3,767 s each on 16 vCPUs (AMD EPYC, Intel Xeon).", "r²SCAN response to a field in VASP, 3 runs (98 to 102 atoms): 2,365 to 2,916 s each on 16 vCPUs (AMD EPYC).", "r²SCAN+rVV10 force constants in VASP, 3 runs (98 to 102 atoms): 559 to 620 s each on 16 vCPUs (AMD EPYC, Intel Xeon).", "r²SCAN+rVV10 elastic constants in VASP, 6 runs (98 to 102 atoms): 844 to 2,329 s each on 16 vCPUs (AMD EPYC, Intel Xeon).", "HSE06 levels in VASP, 4 runs (98 to 102 atoms): 150 to 270 s each on 16 vCPUs (AMD EPYC, Intel Xeon).", "r²SCAN optical spectrum in VASP, 4 runs (98 to 102 atoms): 568 to 1,004 s each on 16 vCPUs (AMD EPYC, Intel Xeon).", "r²SCAN response to a field in VASP, with no result: 138 s on 16 vCPUs (AMD EPYC)."]}